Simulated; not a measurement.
{"formula": "Li2BaCaAs2", "space_group": "P-3m1", "property": "effective masses", "method": {"name": "r²SCAN without spin–orbit coupling or phonons, as the bare bands' conductivity masses, averaged over each edge's carriers at 300 K", "program": "The DFT code and BoltzTraP2 26.3.1", "known_error": "In our tests against HSE06 with spin–orbit coupling, r²SCAN's mean masses were 8% off for the electrons of 12 semiconductors and 13% off for the holes of nine, which were mostly too light."}, "notes": ["A carrier's mass is the harmonic mean over directions.", "The distance to the next band is the least at one k-point, among the states within 0.1 eV of the edge."], "structure": {"cell": {"a": 4.536, "c": 7.955}, "sites": [["Li", "2d", "1/3", "2/3", 0.3218], ["Ba", "1a", 0, 0, 0], ["Ca", "1b", 0, 0, 0.5], ["As", "2d", "1/3", "2/3", 0.7171]], "relaxed_in": "r²SCAN", "starting_structure": "a calculated one from the Alexandria database"}, "values": {"electron_mass_mₑ": 0.49, "electron_masses_by_direction_mₑ": {"in the ab plane": 0.37, "along c": 1.5}, "electron_density_of_states_mass_mₑ": 1.4, "effective_density_of_conduction_states_at_300_K_per_cm3": 4.2e+19, "conduction_bottom_at": "M", "distance_to_the_next_conduction_band_eV": 1.26, "hole_mass_mₑ": 0.3, "hole_masses_by_direction_mₑ": {"in the ab plane": 0.65, "along c": 0.15}, "hole_density_of_states_mass_mₑ": 0.36, "effective_density_of_valence_states_at_300_K_per_cm3": 5.4e+18, "valence_top_at": "Γ", "distance_to_the_next_valence_band_eV": 0.18}, "ground_state": {"method": "r²SCAN", "program": "dft", "energy_above_hull_meV_per_atom": 4, "magnetic_order": "none"}, "notes_on_the_results": {"notes": ["The remaining notes are on the crystal's structure and ground state.", "At its size, the gap in r²SCAN is typically 20 to 40% too narrow, by our tests, and can be under half the real one."]}, "run_times": {"this_property": ["r²SCAN single point with band energies, 4 runs (6 atoms, 196 k-points): from 11 s to 17 s (both of those: bands at 254 k-points) on 4 vCPUs (Intel Xeon), summing to 56 s.", "r²SCAN single point with band energies, 2 runs (6 atoms, 196 k-points, bands at 320 k-points): 5 to 10 s each on 16 vCPUs (Intel Xeon).", "BoltzTraP2, band interpolation and Boltzmann transport (6 atoms, 4 bands, 740 irreducible k-points): 28 s on 4 vCPUs (AMD EPYC).", "Together these used 9.6 vCPU-minutes."]}}